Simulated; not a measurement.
{"formula": "Rb2KZnF6", "space_group": "I4/m", "property": "orbital make-up of the electronic states", "method": {"name": "r²SCAN, with Löwdin's projections of the states", "program": "our DFT code", "known_error": "In our tests on 61 crystals, our DFT code and VASP agreed within 0.05 eV on a centre and 1 point on a share nine times in ten, but another choice of orbitals often changes a share by 10 to 60% of itself, and typically moves a centre by 0.1 eV, or by 0.3 for an early metal's d and 0.7 for a metal's p."}, "notes": ["Our DFT code projects the states on free atoms' orbitals, made orthogonal by Löwdin's method, and our own script averages over energy, so counts and shares are approximate.", "A shell's centre is the mean energy of the middle 80% of its filled states, over all its element's atoms, and its marks are the means around their 10% and 90% points. Its count includes its share of the bonds, so a formally empty shell has one too.", "What a shell has below the lowest energy that is counted, as in the 2s bands of N, O and F, is left out, so its count can be short.", "In our tests against measurement (in arXiv:1505.05245 and arXiv:2007.11150), r²SCAN put the d states of Zn and Cd 1.6 to 3.2 eV too high.", "Energies are from the Fermi level, and states are counted down to −12 eV, or −17 for Rb 4p, K 3p and Zn 3d. A shell may have gaps between its marks, so its centre is a mean and needn't be a level. Weight in a distant band can pull a mark far out, and the centre too.", "Densities of states are of both spins, and are converged to about 5%, except beside narrow peaks and in dips. Those at the Fermi level are averaged over about 0.1 eV, so beside a steep edge they take in its tail.", "The empty d shells of Rb and K aren't projected on, though those of Ca, Sr and Ba are. So the other atoms' figures take in part of that weight, and can read up to about a fifth higher than they would beside one of those three.", "The rest of the states lies in shells that aren't named, such as most elements' outer s, or in no orbital, as between the atoms. Most metals' empty p shells aren't projected on, so their neighbours' counts and shares take in part of that weight.", "These states are calculated without spin–orbit coupling, which would split Rb 4p.", "The remaining notes are on the crystal's structure and ground state.", "Without a U, r²SCAN can turn an insulating oxide or halide with moments into a metal.", "r²SCAN can give a metal moments that are too large, or that the real one lacks, and can choose the wrong order."], "caution": "The crystal's structure or ground state is in some doubt; see the notes after the results.", "structure": {"cell": {"a": 6.184, "c": 8.943}, "sites": [["Rb", "4d", 0, 0.5, 0.25], ["K", "2a", 0, 0, 0], ["Zn", "2b", 0, 0, 0.5], ["F", "4e", 0, 0, 0.2793], ["F", "8h", 0.2502, 0.3163, 0]], "relaxed_in": "r²SCAN", "starting_structure": "a calculated one from the Alexandria database"}, "values": {"filled_shells": {"Rb 4p": {"electrons_per_atom": 6.0, "centre_eV": -7.81, "lower_mark_eV": -7.9, "upper_mark_eV": -7.7}, "K 3p": {"electrons_per_atom": 6.0, "centre_eV": -10.07, "lower_mark_eV": -10.1, "upper_mark_eV": -9.9}, "Zn 3d": {"electrons_per_atom": 9.7, "centre_eV": -4.64, "lower_mark_eV": -5.5, "upper_mark_eV": -1.8}, "F 2p": {"electrons_per_atom": 5.7, "centre_eV": -1.79, "lower_mark_eV": -3.9, "upper_mark_eV": -0.9}}, "states_at_the_fermi_level_per_eV_per_atom": 0.73, "mean_states_per_eV_per_atom_in_ranges_from_the_fermi_level": {"−1.5 to 0 eV": 1.03, "−0.3 to 0 eV": 0.33, "0 to 0.3 eV": 0.33, "0 to 1.5 eV": 0.067}, "shares_at_the_fermi_level_percent": {"F 2p": 72, "Zn 3d": 26, "the rest": 2}, "states_at_the_fermi_level_per_eV_per_atom_of_its_element": {"Zn 3d": 1.86, "F 2p": 0.87}}, "ground_state": {"method": "r²SCAN", "program": "our DFT code", "energy_above_hull_meV_per_atom": 0, "magnetic_order": "ferromagnetic", "kind_of_order_is_decided_in_this_method": false}, "notes_on_the_results": {"notes": ["Within 1.5 eV of the Fermi level the density of states, per eV and atom and averaged over about 0.1 eV, is highest (2.32) at −1.15 eV. It stays above half of that from −1.93 to −0.88 eV, which reaches beyond those 1.5 eV. Within 1.5 eV of the Fermi level it is lowest (0.000) at the upper end of that range.", "The remaining notes are on the crystal's structure and ground state.", "The crystal's relaxation began in space group P-1 with 10 atoms in the primitive cell, and ended within 0.03 Å of the higher symmetry of space group I4/m.", "The magnetic order is undecided, since the lowest states are too close to rank with confidence."]}, "run_times": {"this_property": ["Our DFT code, r²SCAN single point with density of states (10 atoms, 392 k-points, 2,535-point k-mesh for the density of states, spin-polarised): 2.3 min on 16 vCPUs (AMD EPYC)."]}}